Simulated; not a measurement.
{"film": "amorphous In–Zn oxide (In:Zn = 1:1)", "defect": "an oxygen vacancy", "method": "Plane-wave PAW DFT in VASP 6.6.1, with the potentials In_d, Ga_d_GW, Zn, O and H, at 450 eV, in a periodic amorphous cell of about 72 metal atoms, made self-consistent at the one k-point (¼, ¼, ¼). Each run begins with a rough one in PBEsol, which in a charged cell gives a BRMIX warning, as it starts from neutral atoms. Every run is a single point at a structure that r²SCAN relaxed in our DFT code, in a cell that a learned potential had quenched. A defect's structure is a minimum from a search about one site. It needn't be the lowest there, nor its charge the stable one. The cell has one defect for about 100 O, and a uniform background cancels any charge. Its O are matched to the perfect film's by the least movement, which also names any vacant site, and a distance from the defect is from the nearest of that site and its H. The O K edge is the absorption of X-rays by one O's 1s electron, in the dipole approximation, as the mean of three polarisations. The cell is made self-consistent, without spin, with a whole 1s electron or half of one taken from that O and from the cell, in the meta-GGA r²SCAN or LAK. With that density held, the empty levels are found at four special k-points. A line's energy is its level, plus the cost in total energy of the whole hole in the same functional, plus one constant for each method, which puts crystalline ZnO's highest peak at 537.6 eV, the median of seven published spectra, which span 1.1 eV. Lines are Gaussians, 1 eV wide at half height, and there are no vibrations or excitations of a second electron. Everything is for 528 to 548 eV. The edge is where the cross-section first reaches 0.25 Mb, the mean energy is weighted by it, and a peak is a maximum that stands out by 3% of the highest. An initial-state shift is the depth of r²SCAN's 1s level with no hole, less the mean in the perfect cell. For that, the levels of the half of the atoms that lie furthest from the defect are aligned with the perfect cell's. The O is the hydroxyl's, or at a vacancy the one within 4 Å whose level the vacancy changes most, up or down. It's compared with the O at the same site of the perfect film. A film's spectrum would be the mean over all its O. The initial-state shifts aren't corrected for the charged defect's periodic images or background. In, Ga and Zn count as bonded to O within 2.65, 2.35 and 2.5 Å, and to H within 2.45, 2.2 and 2.25, and H to O within 1.3.", "film's_making": "The film is modelled by 7 cubic, periodic and stoichiometric cells of 162 atoms, with no surface and no hydrogen of their own. A learned potential cooled each from a melt, at 10 K/ps from 1,900 to 700 K, at no pressure. 5 more of this film's cells were dropped for beginning to crystallise. r²SCAN relaxed the cells to zero pressure, though a cube keeps a shear stress of about 1 GPa, and aged them: it put a vacancy (neutral, and +2) or a proton at each O, or a hydride beside each metal atom, relaxed, undid that and relaxed again, and kept any form that was over 0.04 eV lower with no O–O or metal–metal bond. A wider search can still find lower ones. A sputtered or ALD film isn't made so, and its structure may differ.", "known_errors": "At three sites in r²SCAN with a whole hole, a 3×3×3 mesh in place of the four k-points changed the cross-section by 1% on average, and moved the edge and peaks by at most 0.1 eV, though a faint peak can come or go. No larger cell was tried, and no second code has repeated a spectrum.", "lab_check": "Six measured peaks of crystalline β-Ga₂O₃, In₂O₃ and Mg(OH)₂ were compared with our nearest ones. On the scale that we had fixed beforehand, from the highest peaks of ZnO and MgO, r²SCAN's with a whole hole were 1.0 eV off on average, or 30% of the peaks' spacing, which misses our bar of 15%. That matched different peaks of MgO, so after seeing the spectra we set the scale here on ZnO alone. On it the miss is 0.5 eV (15%) with a whole hole in either functional, which is no fresh test. Half a hole does as well on the oxides, but gives no separate first peak in the hydroxide. The heights weren't checked, and we found no measured spectrum of a film like these or of a defect.", "series": "O K edges: oxygen vacancies in amorphous In–Zn oxide (In:Zn = 1:1)", "cell": {"name": "cell 6, site 116, from a later search", "atoms_with_no_defect": "In36 Zn36 O90", "side_Å": 12.78, "film's_density_g/cm³": 6.32}, "charge": "+2", "metals_about_the_vacant_site_in_the_perfect_film": "In2Zn2", "atoms_within_4_Å_of_the_defect_or_described_below,_by_their_numbers_in_this_cell,_xyz_in_Å": "the vacant site: 0.00 0.00 0.00; O 115: -0.04 1.61 0.80; In 14: -1.99 0.69 0.64; Zn 48: 1.76 1.41 -0.04; O 77: -1.85 0.13 -1.35; Zn 64: -0.30 0.94 -2.26; In 20: 0.91 -2.33 1.02; O 151: 1.74 0.86 -1.95; O 109: 0.48 -0.97 2.54; Zn 47: -1.41 -1.80 -1.75; O 81: -0.78 -2.77 -0.19; O 116: 2.07 -1.94 -0.70; Zn 44: 0.03 1.09 2.81; O 141: -0.17 -0.94 -3.01; O 124: 3.08 0.33 0.92; O 90: -3.13 -1.08 0.97; O 150: -2.00 0.87 2.70; O 117: -0.44 2.84 -2.06; In 26: 1.91 -1.13 -2.83; In 10: -0.47 3.62 0.06; O 111: 1.71 3.46 -0.38; Zn 71: 3.83 -1.06 -0.35", "about_this_form": ["The film doesn't go back once this defect is undone, so its changes include a lasting rearrangement."], "O": "atom 77", "is": "the most changed O within 4 Å", "neighbours_(and_how_many_O_each_metal_has)": "Zn at 1.90 Å (4 O), Zn at 1.97 Å (4 O), Zn at 2.01 Å (4 O), In at 2.07 Å (5 O)", "from_the_defect_Å": 2.3, "in_the_perfect_film": "Zn at 1.86 Å (4 O), Zn at 2.00 Å (4 O), Zn at 2.02 Å (5 O), In at 2.09 Å (5 O)", "moved_from_there_Å": 0.39, "initial-state_shift_in_r²SCAN_eV": 0.26, "of_which_the_change_from_the_perfect_film_eV": 0.35, "absorption_in_the_perfect_film": {"cross-section_in_Mb_at_every_0.5_eV_from_528_eV": {"r²SCAN, whole hole": "0.00 0.00 0.00 0.00 0.01 0.04 0.12 0.24 0.32 0.37 0.43 0.47 0.59 0.69 0.86 1.10 1.05 0.85 0.68 0.58 0.55 0.53 0.57 0.75 0.90 0.85 0.72 0.61 0.58 0.53 0.42 0.35 0.33 0.32 0.31 0.31 0.32 0.33 0.34 0.35 0.35", "r²SCAN, half a hole": "0.00 0.00 0.00 0.01 0.04 0.10 0.20 0.29 0.35 0.40 0.42 0.48 0.52 0.61 0.90 1.12 1.08 0.95 0.81 0.71 0.63 0.58 0.69 0.92 1.03 1.01 0.89 0.83 0.79 0.64 0.51 0.45 0.44 0.42 0.40 0.38 0.38 0.39 0.40 0.40 0.40", "LAK, whole hole": "0.00 0.00 0.00 0.00 0.02 0.06 0.14 0.25 0.31 0.36 0.41 0.47 0.61 0.70 0.89 1.07 0.98 0.80 0.65 0.56 0.54 0.51 0.55 0.73 0.85 0.79 0.68 0.58 0.56 0.50 0.40 0.34 0.32 0.31 0.31 0.31 0.32 0.32 0.33 0.34 0.35"}, "peaks_in_eV_(and_Mb)": {"r²SCAN, whole hole": "535.6 (1.12), 540.0 (0.90)", "r²SCAN, half a hole": "535.6 (1.13), 540.1 (1.04)", "LAK, whole hole": "535.5 (1.08), 540.0 (0.85)"}, "edge_eV": {"r²SCAN, whole hole": 531.56, "r²SCAN, half a hole": 531.22, "LAK, whole hole": 531.48}, "mean_energy_eV": {"r²SCAN, whole hole": 538.84, "r²SCAN, half a hole": 539.08, "LAK, whole hole": 538.79}}, "absorption_with_the_defect": {"cross-section_in_Mb_at_every_0.5_eV_from_528_eV": {"r²SCAN, whole hole": "0.00 0.00 0.00 0.00 0.00 0.01 0.04 0.11 0.26 0.43 0.58 0.73 0.80 0.82 0.86 0.88 0.89 0.97 0.86 0.68 0.61 0.53 0.48 0.57 0.66 0.68 0.63 0.61 0.59 0.53 0.44 0.36 0.31 0.31 0.34 0.35 0.37 0.39 0.37 0.36 0.37", "r²SCAN, half a hole": "0.00 0.00 0.00 0.00 0.01 0.04 0.09 0.19 0.30 0.41 0.54 0.68 0.81 0.87 0.86 0.81 0.97 1.11 1.00 0.88 0.76 0.63 0.65 0.73 0.78 0.76 0.77 0.81 0.77 0.66 0.52 0.42 0.39 0.40 0.40 0.42 0.46 0.44 0.43 0.43 0.42", "LAK, whole hole": "0.00 0.00 0.00 0.00 0.00 0.02 0.05 0.14 0.31 0.47 0.60 0.73 0.78 0.79 0.85 0.87 0.87 0.93 0.81 0.65 0.58 0.49 0.45 0.54 0.62 0.63 0.60 0.60 0.57 0.50 0.41 0.34 0.30 0.30 0.33 0.34 0.37 0.39 0.36 0.35 0.36"}, "peaks_in_eV_(and_Mb)": {"r²SCAN, whole hole": "536.5 (0.97), 540.4 (0.68), 546.4 (0.39)", "r²SCAN, half a hole": "534.7 (0.88), 536.5 (1.11), 541.5 (0.81), 546.1 (0.46)", "LAK, whole hole": "536.5 (0.93), 540.3 (0.63), 546.4 (0.39)"}, "edge_eV": {"r²SCAN, whole hole": 531.98, "r²SCAN, half a hole": 531.76, "LAK, whole hole": 531.85}, "mean_energy_eV": {"r²SCAN, whole hole": 538.8, "r²SCAN, half a hole": 539.03, "LAK, whole hole": 538.72}}, "change_from_the_perfect_film_eV": {"edge": {"r²SCAN, whole hole": 0.42, "r²SCAN, half a hole": 0.54, "LAK, whole hole": 0.37}, "mean energy": {"r²SCAN, whole hole": -0.04, "r²SCAN, half a hole": -0.05, "LAK, whole hole": -0.07}}, "run_times": ["r²SCAN ground state, with core levels and field gradients, in VASP, 2 runs (161 to 162 atoms): 517 to 736 s each on 16 vCPUs (AMD EPYC, Intel Xeon).", "r²SCAN single point with a core hole, and its absorption at that density, in VASP, 2 runs (161 to 162 atoms): 2,235 to 2,576 s each on 16 vCPUs (AMD EPYC, Intel Xeon).", "r²SCAN single point with half a core hole, and its absorption at that density, in VASP, 2 runs (161 to 162 atoms): 1,470 to 2,052 s each on 16 vCPUs (AMD EPYC, Intel Xeon).", "LAK single point with a core hole, and its absorption at that density, in VASP, 2 runs (161 to 162 atoms): 1,698 to 1,847 s each on 16 vCPUs (AMD EPYC).", "LAK ground state, with core levels and field gradients, in VASP, 2 runs (161 to 162 atoms): 778 to 810 s each on 16 vCPUs (AMD EPYC, Intel Xeon)."]}